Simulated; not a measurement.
{"material": "ZrRu on diamond(001)", "family": "contacts to diamond", "design": {"semiconductor": "diamond", "face": "(001)", "contact": "ZrRu", "termination": null}, "name": "ZrRu on diamond(001)", "semiconductor": "diamond", "semiconductor_face": "(001)", "contact": "ZrRu", "contact_structure": "relaxed from COD 1539013", "contact_space_group": "Pm-3m", "spin": "none, so any magnetic order is left out", "terminating_element": null, "segregated_element": null, "method": "Periodic cells of alternating semiconductor and contact, each with two interfaces and its own orientation of the contact, which takes the strain. The learned potential PET-MAD chose each cell's endings and arrangement. Our DFT code then relaxed all but the semiconductor's middle in r²SCAN (PAW, 480 eV). A barrier joins r²SCAN's Fermi level to the bulk's HSE06 band edges through the electrostatic potential in that middle, with spin–orbit coupling in the valence edge. It and the interface energy are means of the cell's two interfaces. The interface energy is against the bulk semiconductor and the strained contact, whose strain energy is the learned potential's, at the chemical potentials given, and against the pure element for any added atoms. A relaxation has settled once its forces are under 0.12 eV/Å and the next step promises under 0.03 eV, or once they are under 0.35 eV/Å and two steps have gained under 0.03 eV.", "check_against_measurements": {"summary": "This method failed its comparison with measurements on such contacts. Against published hole barriers of 38 contacts on bare or terminated diamond, it was 0.62 eV off (root mean square), and 0.31 eV too high on average. The difference between two contacts or terminations was 0.66 eV off, which ties with the 0.67 eV of predicting none. Compounds and interface energies are unchecked. That comparison came before terminated faces were made to keep their order, and a rerun of most of those cases was no better. The calculated gap is 5.30 eV, against a measured 5.47 (as quoted by Baumann and Nemanich, Journal of Applied Physics 83, 2072, 1998). So these values are this method's, and aren't known to be a real contact's.", "properties": {}}, "notes": ["with one cell, the barrier is that of the arrangement found, and another search could give a different one", "every interface is clean and at 0 K; the search lets the outer 3 to 4 Å of each crystal mix, which for a reactive metal can take up most or all of the contact, as that may be only 11 Å thick", "the search is short and can miss the lowest arrangement, and the barriers have no image lowering or band bending", "the k-mesh is shifted to leave out the zone's centre, so states at a band's very edge aren't sampled; a negative barrier means that the Fermi level lies in the band, and its size is rough", "VASP supplied the band edges' small steps from the k-mesh to the true extrema, and the spin–orbit shift"], "electron_barrier_eV": 4.42, "hole_barrier_eV": 0.88, "hse06_band_gap_eV": 5.3, "interface_energy_J_per_m2": 3.22, "values_are": "means over the cells", "cells_without_a_result": 0, "barrier_standard_error_eV": 0.14, "barrier_standard_error_is": "from the 0.14 eV by which such a contact's cells usually scatter", "chemical_potentials_against_the_elements_eV": {"C": 0.0, "Zr": -0.73, "Ru": -0.73}, "cells": [{"contact_face": "(100)", "contact_strains_percent": [-2.3, -2.3], "area_angstrom2": 50.7, "formula": "C162Ru20Zr25", "electron_barrier_eV": 4.42, "hole_barrier_eV": 0.88, "interface_energy_J_per_m2": 3.22, "k_mesh": [4, 4, 1], "largest_force_eV_per_angstrom": 0.257, "relaxation_settled": true, "thickest_mixed_layer_angstrom": 0.0, "contact_atoms": 45, "contact_atoms_over_3.6_angstrom_from_the_semiconductors": 33, "structure_from_the_learned_potential": {"lattice_angstrom": [[5.035, 5.035, 0.0], [-5.035, 5.035, 0.0], [0.739, -4.024, 34.116]], "species": ["Ru", "Ru", "Ru", "Ru", "Ru", "Zr", "Zr", "Zr", "Zr", "Zr", "C", "C", "C", "C", "C", "C", "C", "C", "C", "C", "C", "C", "C", "C", "C", "C", "C", "C", "C", "C", "C", "C", "C", "C", "C", "C", "C", "C", "C", "C", "C", "C", "C", "C", "C", "C", "C", "C", "C", "C", "C", "C", "C", "C", "C", "C", "C", "C", "C", "C", "C", "C", "C", "C", "C", "C", "C", "C", "C", "C", "C", "C", "C", "C", "C", "C", "C", "C", "C", "C", "C", "C", "C", "C", "C", "C", "C", "C", "C", "C", "C", "C", "C", "C", "C", "C", "C", "C", "C", "C", "C", "C", "C", "C", "C", "C", "C", "C", "C", "C", "C", "C", "C", "C", "C", "C", "C", "C", "C", "C", "C", "C", "C", "C", "C", "C", "C", "C", "C", "C", "C", "C", "C", "C", "C", "C", "C", "C", "C", "C", "C", "C", "C", "C", "C", "C", "C", "C", "C", "C", "C", "C", "C", "C", "C", "C", "C", "C", "C", "C", "C", "C", "C", "C", "C", "C", "C", "C", "C", "C", "C", "C", "Zr", "Zr", "Zr", "Zr", "Zr", "Ru", "Ru", "Ru", "Ru", "Ru", "Zr", "Zr", "Zr", "Zr", "Zr", "Ru", "Ru", "Ru", "Ru", "Ru", "Zr", "Zr", "Zr", "Zr", "Zr", "Ru", "Ru", "Ru", "Ru", "Ru", "Zr", "Zr", "Zr", "Zr", "Zr"], "cartesian_positions_angstrom": [[1.468, 3.669, -12.553], [-1.546, 4.692, -12.562], [2.49, 6.702, -12.54], [0.508, 0.623, -12.522], [-0.525, 7.732, -12.514], [-3.454, 3.631, -10.9], [0.405, 5.697, -10.9], [-0.447, 2.592, -10.745], [3.507, 4.746, -10.709], [-2.503, 6.743, -10.662], [1.544, 3.742, -10.287], [0.872, 3.773, -8.888], [-0.85, 6.281, -8.875], [-0.802, 1.251, -8.858], [0.871, 1.28, -8.85], [-0.923, 3.768, -8.85], [-0.781, 8.79, -8.821], [0.848, 6.315, -8.824], [0.823, 8.817, -8.807], [-1.181, 5.024, -8.044], [3.877, 5.034, -8.034], [-1.182, 2.511, -8.027], [-1.154, 7.545, -8.031], [-3.867, 5.042, -8.018], [1.163, 5.049, -8.025], [1.179, 2.518, -8.008], [1.165, 7.554, -8.002], [2.52, 5.034, -7.211], [2.515, 7.548, -7.203], [-2.504, 7.559, -7.197], [-2.518, 5.037, -7.205], [-0.006, 5.03, -7.035], [0.0, 2.53, -7.033], [-5.029, 5.05, -7.021], [-0.0, 7.554, -7.012], [2.518, 6.296, -6.286], [2.526, 3.78, -6.274], [-2.512, 6.292, -6.281], [-2.52, 3.775, -6.285], [-0.001, 3.778, -6.176], [-0.002, 6.292, -6.18], [-0.006, 1.268, -6.174], [-0.003, 8.821, -6.168], [-3.761, 3.776, -5.334], [1.273, 6.29, -5.338], [-1.27, 6.291, -5.336], [1.272, 3.778, -5.334], [3.766, 3.779, -5.326], [3.757, 6.295, -5.332], [-1.274, 3.78, -5.338], [-3.761, 6.295, -5.339], [-3.761, 5.038, -4.446], [-1.27, 7.548, -4.444], [1.275, 7.55, -4.448], [-1.276, 2.522, -4.449], [1.271, 2.514, -4.449], [1.271, 5.036, -4.447], [3.767, 5.037, -4.442], [-1.276, 5.038, -4.448], [0.0, 0.0, -3.561], [0.0, 2.518, -3.561], [-2.518, 2.518, -3.561], [-2.518, 5.036, -3.561], [2.518, 2.518, -3.561], [2.518, 5.036, -3.561], [0.0, 5.036, -3.561], [0.0, 7.553, -3.561], [0.0, 1.259, -2.67], [0.0, 3.777, -2.67], [-2.518, 3.777, -2.67], [-2.518, 6.294, -2.67], [2.518, 3.777, -2.67], [2.518, 6.294, -2.67], [0.0, 6.294, -2.67], [0.0, 8.812, -2.67], [-3.777, 3.777, -1.78], [1.259, 1.259, -1.78], [-1.259, 1.259, -1.78], [-1.259, 3.777, -1.78], [-1.259, 6.294, -1.78], [3.777, 3.777, -1.78], [1.259, 3.777, -1.78], [1.259, 6.294, -1.78], [-3.777, 5.036, -0.89], [1.259, 2.518, -0.89], [-1.259, 2.518, -0.89], [-1.259, 5.036, -0.89], [-1.259, 7.553, -0.89], [3.777, 5.036, -0.89], [1.259, 5.036, -0.89], [1.259, 7.553, -0.89], [-2.518, 2.518, 0.0], [-2.518, 5.036, 0.0], [0.0, 0.0, 0.0], [0.0, 2.518, 0.0], [0.0, 5.036, 0.0], [0.0, 7.553, 0.0], [2.518, 2.518, 0.0], [2.518, 5.036, 0.0], [-2.518, 3.777, 0.89], [-2.518, 6.294, 0.89], [0.0, 1.259, 0.89], [0.0, 3.777, 0.89], [0.0, 6.294, 0.89], [0.0, 8.812, 0.89], [2.518, 3.777, 0.89], [2.518, 6.294, 0.89], [-1.259, 1.259, 1.78], [-1.259, 3.777, 1.78], [-3.777, 3.777, 1.78], [1.259, 1.259, 1.78], [1.259, 3.777, 1.78], [1.259, 6.294, 1.78], [-1.259, 6.294, 1.78], [3.777, 3.777, 1.78], [-1.259, 2.518, 2.67], [-1.259, 5.036, 2.67], [-3.777, 5.036, 2.67], [1.259, 2.518, 2.67], [1.259, 5.036, 2.67], [1.259, 7.553, 2.67], [-1.259, 7.553, 2.67], [3.777, 5.036, 2.67], [0.0, 0.0, 3.561], [0.0, 2.518, 3.561], [-2.518, 2.518, 3.561], [-2.518, 5.036, 3.561], [2.518, 2.518, 3.561], [2.518, 5.036, 3.561], [0.0, 5.036, 3.561], [0.0, 7.553, 3.561], [-2.523, 3.778, 4.452], [2.507, 6.293, 4.449], [0.008, 3.775, 4.449], [0.014, 1.264, 4.453], [-2.522, 6.291, 4.45], [0.009, 8.808, 4.449], [2.511, 3.781, 4.45], [0.002, 6.293, 4.446], [3.773, 6.304, 5.294], [-1.257, 3.78, 5.305], [3.776, 3.767, 5.295], [-1.261, 6.284, 5.306], [1.26, 8.812, 5.391], [-3.77, 6.295, 5.391], [1.254, 6.291, 5.388], [1.262, 3.778, 5.392], [-1.265, 7.54, 6.139], [3.782, 5.043, 6.129], [-1.255, 2.525, 6.147], [-1.256, 5.029, 6.166], [1.251, 7.544, 6.311], [1.262, 2.523, 6.314], [-3.78, 5.039, 6.314], [1.256, 5.036, 6.321], [-0.099, 7.542, 7.125], [-0.085, 2.521, 7.126], [4.939, 5.039, 7.132], [-2.44, 2.521, 7.143], [-0.084, 5.047, 7.153], [2.612, 5.035, 7.14], [-2.421, 7.544, 7.151], [-2.449, 5.032, 7.152], [-0.435, 8.81, 7.919], [2.994, 3.76, 7.936], [-0.416, 6.305, 7.947], [-2.172, 3.782, 7.97], [-0.395, 1.283, 7.962], [2.963, 6.283, 7.976], [-2.119, 6.281, 7.997], [-0.383, 3.771, 8.011], [0.271, 3.74, 9.415], [1.258, 1.704, 9.779], [2.232, 4.747, 9.822], [-1.724, 2.593, 9.865], [-0.869, 5.691, 10.018], [0.302, 8.666, 10.016], [-1.8, 7.727, 11.633], [4.269, 5.656, 11.643], [1.216, 6.697, 11.661], [-2.818, 4.687, 11.684], [0.194, 3.664, 11.677], [0.213, 8.714, 13.298], [-0.806, 5.689, 13.322], [-1.802, 2.659, 13.29], [2.23, 4.682, 13.265], [1.216, 1.662, 13.268], [-2.811, 4.681, 14.983], [1.219, 6.692, 14.973], [0.211, 3.671, 14.957], [4.238, 5.687, 14.964], [-1.806, 7.703, 14.965], [0.211, 8.712, 16.617], [-0.793, 5.691, 16.631], [-1.803, 2.668, 16.623], [2.228, 4.684, 16.609], [1.219, 1.663, 16.608], [-2.81, 4.682, 18.284], [1.217, 6.697, 18.272], [0.208, 3.679, 18.265], [4.238, 5.692, 18.26], [-1.802, 7.703, 18.265], [0.212, 8.709, 19.947], [-0.791, 5.696, 19.969], [-1.807, 2.677, 19.968], [2.228, 4.693, 19.935], [1.208, 1.668, 19.915]]}, "structure_relaxed_in_r2scan": {"lattice_angstrom": [[5.035, 5.035, 0.0], [-5.035, 5.035, 0.0], [0.728, -4.018, 34.048]], "species": ["Ru", "Ru", "Ru", "Ru", "Ru", "Zr", "Zr", "Zr", "Zr", "Zr", "C", "C", "C", "C", "C", "C", "C", "C", "C", "C", "C", "C", "C", "C", "C", "C", "C", "C", "C", "C", "C", "C", "C", "C", "C", "C", "C", "C", "C", "C", "C", "C", "C", "C", "C", "C", "C", "C", "C", "C", "C", "C", "C", "C", "C", "C", "C", "C", "C", "C", "C", "C", "C", "C", "C", "C", "C", "C", "C", "C", "C", "C", "C", "C", "C", "C", "C", "C", "C", "C", "C", "C", "C", "C", "C", "C", "C", "C", "C", "C", "C", "C", "C", "C", "C", "C", "C", "C", "C", "C", "C", "C", "C", "C", "C", "C", "C", "C", "C", "C", "C", "C", "C", "C", "C", "C", "C", "C", "C", "C", "C", "C", "C", "C", "C", "C", "C", "C", "C", "C", "C", "C", "C", "C", "C", "C", "C", "C", "C", "C", "C", "C", "C", "C", "C", "C", "C", "C", "C", "C", "C", "C", "C", "C", "C", "C", "C", "C", "C", "C", "C", "C", "C", "C", "C", "C", "C", "C", "C", "C", "C", "C", "Zr", "Zr", "Zr", "Zr", "Zr", "Ru", "Ru", "Ru", "Ru", "Ru", "Zr", "Zr", "Zr", "Zr", "Zr", "Ru", "Ru", "Ru", "Ru", "Ru", "Zr", "Zr", "Zr", "Zr", "Zr", "Ru", "Ru", "Ru", "Ru", "Ru", "Zr", "Zr", "Zr", "Zr", "Zr"], "cartesian_positions_angstrom": [[1.531, 3.673, -12.563], [-1.48, 4.669, -12.577], [2.556, 6.676, -12.544], [0.587, 0.592, -12.502], [-0.45, 7.711, -12.498], [-3.363, 3.616, -10.889], [0.424, 5.69, -10.892], [-0.366, 2.576, -10.666], [3.564, 4.75, -10.655], [-2.44, 6.757, -10.581], [1.604, 3.727, -10.301], [0.972, 3.78, -8.897], [-0.833, 6.278, -8.87], [-0.799, 1.243, -8.854], [0.863, 1.288, -8.86], [-1.002, 3.763, -8.872], [-0.802, 8.774, -8.813], [0.849, 6.311, -8.824], [0.83, 8.816, -8.817], [-1.193, 5.018, -8.049], [3.876, 5.026, -8.019], [-1.188, 2.511, -8.031], [-1.154, 7.536, -8.016], [-3.864, 5.044, -8.028], [1.175, 5.039, -8.032], [1.192, 2.53, -8.016], [1.163, 7.551, -8.004], [2.526, 5.034, -7.209], [2.508, 7.541, -7.203], [-2.5, 7.554, -7.194], [-2.525, 5.038, -7.208], [-0.008, 5.017, -7.05], [0.002, 2.528, -7.045], [-5.026, 5.045, -7.025], [0.001, 7.542, -7.013], [2.515, 6.289, -6.279], [2.518, 3.778, -6.278], [-2.51, 6.29, -6.277], [-2.514, 3.772, -6.286], [-0.005, 3.773, -6.183], [0.001, 6.283, -6.179], [-0.003, 1.264, -6.181], [-0.004, 8.812, -6.173], [-3.762, 3.777, -5.342], [1.27, 6.288, -5.336], [-1.266, 6.289, -5.336], [1.27, 3.77, -5.337], [3.76, 3.775, -5.334], [3.761, 6.292, -5.336], [-1.273, 3.777, -5.336], [-3.762, 6.29, -5.344], [-3.762, 5.033, -4.451], [-1.27, 7.55, -4.449], [1.272, 7.554, -4.452], [-1.274, 2.515, -4.451], [1.271, 2.508, -4.451], [1.272, 5.031, -4.451], [3.766, 5.03, -4.448], [-1.276, 5.035, -4.448], [0.0, 0.0, -3.561], [0.0, 2.518, -3.561], [-2.518, 2.518, -3.561], [-2.518, 5.036, -3.561], [2.518, 2.518, -3.561], [2.518, 5.036, -3.561], [0.0, 5.036, -3.561], [0.0, 7.553, -3.561], [0.0, 1.259, -2.67], [0.0, 3.777, -2.67], [-2.518, 3.777, -2.67], [-2.518, 6.294, -2.67], [2.518, 3.777, -2.67], [2.518, 6.294, -2.67], [0.0, 6.294, -2.67], [0.0, 8.812, -2.67], [-3.777, 3.777, -1.78], [1.259, 1.259, -1.78], [-1.259, 1.259, -1.78], [-1.259, 3.777, -1.78], [-1.259, 6.294, -1.78], [3.777, 3.777, -1.78], [1.259, 3.777, -1.78], [1.259, 6.294, -1.78], [-3.777, 5.036, -0.89], [1.259, 2.518, -0.89], [-1.259, 2.518, -0.89], [-1.259, 5.036, -0.89], [-1.259, 7.553, -0.89], [3.777, 5.036, -0.89], [1.259, 5.036, -0.89], [1.259, 7.553, -0.89], [-2.518, 2.518, 0.0], [-2.518, 5.036, 0.0], [0.0, 0.0, 0.0], [0.0, 2.518, 0.0], [0.0, 5.036, 0.0], [0.0, 7.553, 0.0], [2.518, 2.518, 0.0], [2.518, 5.036, 0.0], [-2.518, 3.777, 0.89], [-2.518, 6.294, 0.89], [0.0, 1.259, 0.89], [0.0, 3.777, 0.89], [0.0, 6.294, 0.89], [0.0, 8.812, 0.89], [2.518, 3.777, 0.89], [2.518, 6.294, 0.89], [-1.259, 1.259, 1.78], [-1.259, 3.777, 1.78], [-3.777, 3.777, 1.78], [1.259, 1.259, 1.78], [1.259, 3.777, 1.78], [1.259, 6.294, 1.78], [-1.259, 6.294, 1.78], [3.777, 3.777, 1.78], [-1.259, 2.518, 2.67], [-1.259, 5.036, 2.67], [-3.777, 5.036, 2.67], [1.259, 2.518, 2.67], [1.259, 5.036, 2.67], [1.259, 7.553, 2.67], [-1.259, 7.553, 2.67], [3.777, 5.036, 2.67], [0.0, 0.0, 3.561], [0.0, 2.518, 3.561], [-2.518, 2.518, 3.561], [-2.518, 5.036, 3.561], [2.518, 2.518, 3.561], [2.518, 5.036, 3.561], [0.0, 5.036, 3.561], [0.0, 7.553, 3.561], [-2.534, 3.777, 4.446], [2.513, 6.298, 4.449], [0.002, 3.777, 4.448], [0.01, 1.263, 4.447], [-2.527, 6.291, 4.446], [0.005, 8.81, 4.444], [2.506, 3.779, 4.444], [0.005, 6.289, 4.446], [3.779, 6.302, 5.299], [-1.27, 3.779, 5.296], [3.774, 3.777, 5.286], [-1.262, 6.284, 5.292], [1.253, 8.808, 5.388], [-3.776, 6.298, 5.387], [1.257, 6.29, 5.382], [1.257, 3.783, 5.384], [-1.26, 7.543, 6.123], [3.784, 5.043, 6.135], [-1.257, 2.534, 6.156], [-1.264, 5.02, 6.163], [1.248, 7.541, 6.308], [1.27, 2.526, 6.304], [-3.784, 5.039, 6.311], [1.258, 5.038, 6.316], [-0.095, 7.558, 7.108], [-0.07, 2.533, 7.126], [4.947, 5.043, 7.134], [-2.449, 2.516, 7.138], [-0.088, 5.05, 7.146], [2.61, 5.03, 7.126], [-2.417, 7.54, 7.123], [-2.453, 5.022, 7.154], [-0.433, 8.818, 7.927], [2.974, 3.742, 7.922], [-0.413, 6.322, 7.935], [-2.26, 3.768, 7.979], [-0.401, 1.288, 7.967], [2.969, 6.283, 7.963], [-2.094, 6.281, 7.978], [-0.288, 3.786, 8.003], [0.339, 3.736, 9.408], [1.333, 1.733, 9.678], [2.295, 4.763, 9.764], [-1.627, 2.584, 9.774], [-0.838, 5.701, 10.006], [0.412, 8.662, 10.0], [-1.716, 7.723, 11.598], [4.352, 5.642, 11.607], [1.288, 6.69, 11.651], [-2.749, 4.679, 11.689], [0.262, 3.686, 11.667], [0.294, 8.709, 13.281], [-0.736, 5.688, 13.279], [-1.721, 2.646, 13.212], [2.308, 4.677, 13.187], [1.287, 1.667, 13.188], [-2.741, 4.669, 14.954], [1.288, 6.685, 14.934], [0.281, 3.671, 14.909], [4.314, 5.683, 14.934], [-1.737, 7.702, 14.935], [0.278, 8.7, 16.615], [-0.734, 5.684, 16.602], [-1.734, 2.657, 16.578], [2.292, 4.677, 16.54], [1.282, 1.654, 16.555], [-2.745, 4.676, 18.244], [1.286, 6.688, 18.219], [0.27, 3.675, 18.207], [4.302, 5.676, 18.21], [-1.742, 7.689, 18.221], [0.284, 8.688, 19.96], [-0.725, 5.683, 19.96], [-1.75, 2.67, 19.958], [2.296, 4.671, 19.878], [1.263, 1.658, 19.879]]}}], "notes_on_the_results": {"notes": ["the chemical potentials given are in the middle of the range that the two crystals allow; the search could add or remove atoms at those, as if from a reservoir, and the interface energy includes what that gained; had the two crystals been their only source, with pure elements left over, the same cells would give about 3.8 J/m², or less if those elements reacted in turn"]}, "run_times": ["structure search with the learned potential PET-MAD, 2 runs (207 to 247 atoms): 930 to 1,694 s each on 16 vCPUs (AMD EPYC).", "r²SCAN relaxation in our DFT code (207 atoms): 346 s on 16 vCPUs (AMD EPYC).", "r²SCAN single point in our DFT code (207 atoms): 337 s on 16 vCPUs (AMD EPYC)."]}